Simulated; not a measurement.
{"formula": "YbSi2O2N2", "space_group": "P1", "property": "electric field gradients and quadrupole couplings", "method": {"name": "r²SCAN", "program": "dft", "known_error": "In our tests on 74 crystals, 83 quadrupole couplings of various elements lay typically 10% from the measured ones, and within 25% four times in five, though small ones can be far off."}, "notes": ["The gradients are for atoms at rest. Vzz is the tensor's principal value of largest size. A coupling is the size of eQVzz/h, for the isotope's tabulated quadrupole moment Q (Stone, IAEA, INDC(NDS)-0833, 2021). A site's number counts its element's sites in the structure's order.", "Spin–orbit coupling is left out, which can move the gradients at and beside Yb. In our tests it moved some heavy elements' by next to nothing, and Bi's in Bi₂Se₃ by over half.", "The remaining notes are on the crystal's structure and ground state.", "r²SCAN binds trivalent Yb too weakly, by about 0.6 eV for each Yb atom beyond its usual error, and divalent YbCl₂ by 0.4, in our tests against measurement.", "r²SCAN puts ytterbium's filled 4f states too high, so the real gap may be much wider than r²SCAN's.", "With spin–orbit coupling a gap in r²SCAN is usually too narrow, so it needn't be nearer the real one than the gap without."], "caution": "Some of these results are doubtful; see the notes after them.", "values": {"sites": {"Yb1": {"Vzz_1e21_V_per_m2": null}, "Yb2": {"Vzz_1e21_V_per_m2": null}, "Yb3": {"Vzz_1e21_V_per_m2": null}, "Yb4": {"Vzz_1e21_V_per_m2": null}, "Si1": {"Vzz_1e21_V_per_m2": -2.35, "asymmetry": 0.36}, "Si2": {"Vzz_1e21_V_per_m2": -2.3, "asymmetry": 0.2}, "Si3": {"Vzz_1e21_V_per_m2": -1.73, "asymmetry": 0.84}, "Si4": {"Vzz_1e21_V_per_m2": -1.99, "asymmetry": 0.34}, "Si5": {"Vzz_1e21_V_per_m2": -2.0, "asymmetry": 0.78}, "Si6": {"Vzz_1e21_V_per_m2": -1.52, "asymmetry": 0.75}, "Si7": {"Vzz_1e21_V_per_m2": -1.96, "asymmetry": 0.63}, "Si8": {"Vzz_1e21_V_per_m2": -2.63, "asymmetry": 0.23}, "O1": {"Vzz_1e21_V_per_m2": 3.73, "asymmetry": 0.51, "isotope": "17O", "quadrupole_coupling_size_MHz": 2.31, "highest_NQR_line_MHz": 0.662}, "O2": {"Vzz_1e21_V_per_m2": 3.28, "asymmetry": 0.64, "isotope": "17O", "quadrupole_coupling_size_MHz": 2.03, "highest_NQR_line_MHz": 0.57}, "O3": {"Vzz_1e21_V_per_m2": 3.62, "asymmetry": 0.32, "isotope": "17O", "quadrupole_coupling_size_MHz": 2.24, "highest_NQR_line_MHz": 0.658}, "O4": {"Vzz_1e21_V_per_m2": 3.96, "asymmetry": 0.27, "isotope": "17O", "quadrupole_coupling_size_MHz": 2.45, "highest_NQR_line_MHz": 0.725}, "O5": {"Vzz_1e21_V_per_m2": 4.37, "asymmetry": 0.13, "isotope": "17O", "quadrupole_coupling_size_MHz": 2.7, "highest_NQR_line_MHz": 0.808}, "O6": {"Vzz_1e21_V_per_m2": 3.66, "asymmetry": 0.53, "isotope": "17O", "quadrupole_coupling_size_MHz": 2.26, "highest_NQR_line_MHz": 0.647}, "O7": {"Vzz_1e21_V_per_m2": 3.27, "asymmetry": 0.62, "isotope": "17O", "quadrupole_coupling_size_MHz": 2.03, "highest_NQR_line_MHz": 0.571}, "O8": {"Vzz_1e21_V_per_m2": 4.2, "asymmetry": 0.35, "isotope": "17O", "quadrupole_coupling_size_MHz": 2.6, "highest_NQR_line_MHz": 0.762}, "N1": {"Vzz_1e21_V_per_m2": -3.3, "asymmetry": 0.19, "Vzz_axis": "at 88° to its shortest bond (to Si)", "isotope": "14N", "quadrupole_coupling_size_MHz": 1.63, "highest_NQR_line_MHz": 1.3}, "N2": {"Vzz_1e21_V_per_m2": -2.97, "asymmetry": 0.38, "Vzz_axis": "at 75° to its shortest bond (to Si)", "isotope": "14N", "quadrupole_coupling_size_MHz": 1.47, "highest_NQR_line_MHz": 1.24}, "N3": {"Vzz_1e21_V_per_m2": -3.31, "asymmetry": 0.21, "Vzz_axis": "at 76° to its shortest bond (to Si)", "isotope": "14N", "quadrupole_coupling_size_MHz": 1.63, "highest_NQR_line_MHz": 1.31}, "N4": {"Vzz_1e21_V_per_m2": -2.94, "asymmetry": 0.49, "Vzz_axis": "at 79° to its shortest bond (to Si)", "isotope": "14N", "quadrupole_coupling_size_MHz": 1.45, "highest_NQR_line_MHz": 1.27}, "N5": {"Vzz_1e21_V_per_m2": -3.69, "asymmetry": 0.18, "Vzz_axis": "at 79° to its shortest bond (to Si)", "isotope": "14N", "quadrupole_coupling_size_MHz": 1.82, "highest_NQR_line_MHz": 1.45}, "N6": {"Vzz_1e21_V_per_m2": -4.02, "asymmetry": 0.32, "Vzz_axis": "at 77° to its shortest bond (to Si)", "isotope": "14N", "quadrupole_coupling_size_MHz": 1.99, "highest_NQR_line_MHz": 1.65}, "N7": {"Vzz_1e21_V_per_m2": -3.81, "asymmetry": 0.21, "Vzz_axis": "at 88° to its shortest bond (to Si)", "isotope": "14N", "quadrupole_coupling_size_MHz": 1.88, "highest_NQR_line_MHz": 1.51}, "N8": {"Vzz_1e21_V_per_m2": -4.03, "asymmetry": 0.25, "Vzz_axis": "at 74° to its shortest bond (to Si)", "isotope": "14N", "quadrupole_coupling_size_MHz": 1.99, "highest_NQR_line_MHz": 1.62}}}, "structure": {"cell": {"a": 6.945, "b": 7.065, "c": 7.18, "alpha": 88.8, "beta": 85.22, "gamma": 75.53}, "sites": [["Yb", "1a", 0, 0, 0], ["Yb", "1a", 0.018, 0.0092, 0.5103], ["Yb", "1a", 0.4742, 0.1081, 0.2485], ["Yb", "1a", 0.4966, 0.1159, 0.7583], ["Si", "1a", 0.1354, 0.4442, 0.935], ["Si", "1a", 0.2219, 0.4489, 0.5203], ["Si", "1a", 0.3262, 0.6705, 0.1818], ["Si", "1a", 0.4093, 0.6725, 0.7703], ["Si", "1a", 0.6336, 0.4541, 0.4359], ["Si", "1a", 0.7124, 0.4507, 0.0203], ["Si", "1a", 0.8318, 0.6631, 0.6881], ["Si", "1a", 0.9123, 0.6659, 0.2702], ["O", "1a", 0.2247, 0.2247, 0.0072], ["O", "1a", 0.232, 0.2195, 0.5076], ["O", "1a", 0.2598, 0.8933, 0.2547], ["O", "1a", 0.2657, 0.889, 0.7551], ["O", "1a", 0.678, 0.233, 0.0064], ["O", "1a", 0.6896, 0.2318, 0.5105], ["O", "1a", 0.8026, 0.895, 0.2596], ["O", "1a", 0.8147, 0.8831, 0.7604], ["N", "1a", 0.0022, 0.6193, 0.4914], ["N", "1a", 0.1141, 0.6236, 0.1025], ["N", "1a", 0.2884, 0.4887, 0.7416], ["N", "1a", 0.399, 0.4964, 0.3535], ["N", "1a", 0.4989, 0.6327, 0.9904], ["N", "1a", 0.6154, 0.6294, 0.6089], ["N", "1a", 0.7807, 0.4952, 0.2404], ["N", "1a", 0.9, 0.4847, 0.8579]], "relaxed_in": "r²SCAN", "starting_structure": "a guess, made by putting other elements into another crystal's structure, and relaxing or resizing it with learned potentials"}, "ground_state": {"method": "r²SCAN", "program": "dft", "energy_above_hull_meV_per_atom": 25, "magnetic_order": "none"}, "notes_on_the_results": {"notes": ["In 10²¹ V/m², Vzz comes out as −20.0 (asymmetry 0.19) at Yb1, −22.4 (asymmetry 0.27) at Yb2, −23.0 (asymmetry 0.43) at Yb3 and −20.4 (asymmetry 0.17) at Yb4. That isn't given as a value, since the f shell may be partly filled, and this calculation can't be relied on for which of its orbitals are filled.", "By Löwdin's projections, N6's p orbital along the axis of Vzz holds 1.68 electrons, and the two across it 1.47 each on average; N7's p orbital along the axis of Vzz holds 1.68 electrons, and the two across it 1.47 each on average; N8's p orbital along the axis of Vzz holds 1.68 electrons, and the two across it 1.47 each on average. These counts move charge from anions to cations, so they compare only between sites with like neighbours, and to about 0.03 electron. In our tests such counts followed large changes of a gradient, but not always those of about 10%.", "Where the asymmetry is near 1, Vzz's sign and axis say little.", "The remaining notes are on the crystal's structure and ground state.", "Spin–orbit coupling takes the ground state's density of states at the Fermi level from 0.00 to 1.02 per eV per atom."]}, "run_times": {"this_property": ["r²SCAN single point with electric field gradients (28 atoms, 140 k-points): 54 s on 16 vCPUs (AMD EPYC).", "r²SCAN single point (28 atoms, 140 k-points): 2.2 min on 16 vCPUs (Intel Xeon).", "Together these used 50 vCPU-minutes."]}}